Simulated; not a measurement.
{"formula": "Sc6PdGa2", "space_group": "Immm", "property": "magnetic ground state among collinear orders", "method": {"name": "r²SCAN", "program": "dft", "known_error": "On metals with no moment on V to Ni or in an f shell in our tests, it told rightly whether a magnet has a net moment or is an antiferromagnet in 4 of 7, gave moments to 7 of 18 that have no magnetic order, and made weak magnets' moments several times too large. Its competing phases and elements may have used any of our builds. Put on one zero, their energies agreed within 0.13 meV per atom in nine of ten, but about one magnetic run in fifty ended in another state."}, "notes": ["The moments are spins alone, and a site's is that within a sphere whose radius is about 0.4 of its atom's shortest bond.", "A label such as Sc2 counts that element's sites, in the structure's order.", "The polarisation is averaged over about 0.1 eV."], "caution": "Some of these results are doubtful; see the notes after them.", "structure": {"cell": {"a": 8.794, "b": 9.023, "c": 9.504}, "sites": [["Sc", "8l", 0, 0.2919, 0.3268], ["Sc", "8m", 0.1921, 0, 0.257], ["Sc", "8n", 0.1792, 0.2691, 0], ["Pd", "2a", 0, 0, 0], ["Pd", "2c", 0.5, 0.5, 0], ["Ga", "4e", 0.3443, 0, 0], ["Ga", "4j", 0.5, 0, 0.3728]], "relaxed_in": "r²SCAN", "starting_structure": "a calculated one from the Alexandria database"}, "values": {"magnetic_order": "ferromagnetic", "kind_of_order_is_decided_in_this_method": true, "net_moment_μB_per_formula_unit": 0.46, "magnetisation_T": 0.028, "site_moments_μB": {"Sc2": 0.07}, "spin_polarisation_at_fermi_level_percent": 8, "list_of_orders": [{"order": "parallel spins", "energy_meV_per_magnetic_atom": 0}, {"order": "no moments", "energy_meV_per_magnetic_atom": 8.1}]}, "ground_state": {"method": "r²SCAN", "program": "dft", "energy_above_hull_meV_per_atom": 54}, "notes_on_the_results": {"notes": ["By their coarse meshes of k-points, the list's energies can be several meV off.", "DFT often gives a metal weak moments that the real one lacks, so this one's may not be real.", "This is the lowest state found from seven collinear starts. The list's distances and energies, per magnetic atom, are from rougher runs with fewer k-points, on the structure relaxed from parallel spins. With the two compared states relaxed and with the full k-points, the best other state lies 7.1 meV per magnetic atom higher. The atoms that count as magnetic here are 1/3 of the Sc."]}}